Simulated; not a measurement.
{"formula": "CdIn2S4", "space_group": "Fd-3m", "property": "relaxed structure and ground state", "method": {"name": "HSEsol", "program": "dft", "in_general": "The crystal is relaxed with density functional theory in a plane-wave PAW code, using HSEsol, a hybrid of PBEsol with a quarter of exact exchange at short range, with spin. DFT starts from a learned potential's guess (PET-MAD or PET-OMat) where that lies near the starting structure, and from the starting structure too where the guess goes far. A few collinear magnetic orders are tried wherever a moment survives, and the relaxation keeps the starting symmetry unless such an order lowers it. All this is at 0 K, for perfectly ordered crystals, without zero-point energy, spin–orbit coupling, a Hubbard U or long-range dispersion forces. Here r²SCAN relaxes each crystal first and searches its magnetic orders. HSEsol then relaxes it again on a coarser k-mesh, and its energy is corrected to the usual mesh by the change that r²SCAN shows between the two. In HSE06, where we tested it, that leaves an error of about 2 meV per atom in an insulator, and up to 20 in a metal. Where both functionals give a crystal no moments and a gap of over 0.15 eV, and r²SCAN shows that the coarser mesh displaces its structure, that is corrected in the same way.", "caveats": ["HSEsol keeps HSE06's screening length, which HSE06's authors chose partly by its agreement with 13 solids' measured band gaps, and this crystal may have been among them.", "It is calculated as a normal spinel, with all the Cd on the tetrahedral sites. Real samples can be partly inverted."]}, "values": {"volume_Å3_per_atom": 22.51, "density_g_per_cm3": 4.96, "formation_energy_eV_per_atom": -0.753, "band_gap_eV": 2.29, "least_direct_gap_eV": 2.43, "magnetic_order": "none"}, "structure": {"origin_choice": 2, "cell": {"a": 10.802}, "sites": [["Cd", "8a", 0.125, 0.125, 0.125], ["In", "16d", 0.5, 0.5, 0.5], ["S", "32e", 0.2596, 0.2596, 0.2596]], "relaxed_in": "HSEsol", "starting_structure": "a measured one from the Crystallography Open Database", "before_relaxation": {"space_group": "Fd-3m", "origin_choice": 2, "cell": {"a": 10.797}, "sites": [["Cd", "8a", 0.125, 0.125, 0.125], ["In", "16d", 0.5, 0.5, 0.5], ["S", "32e", 0.261, 0.261, 0.261]]}}, "measured": ["Measured at an unlisted temperature: a = 10.797 Å (Hahn and Klingler, Zeitschrift für anorganische und allgemeine Chemie, 1950; COD 9012323). The relaxed volume is 0.1% larger. In the measured cell, the relaxed fractional coordinates put every atom within 0.03 Å of its measured place."], "notes_on_the_results": {"notes": ["Relaxed CdIn₂S₄: space group Fd-3m, 14 atoms in the primitive cell, 22.51 Å³ per atom, 4.96 g/cm³", "Neighbours: Cd has 4 S at 2.52 Å [CdS₄ tetrahedron]. In has 6 S at 2.60 Å [InS₆ octahedron, angles 85 to 95°]. S has 1 Cd at 2.52 Å and 3 In at 2.60 Å. The shortest In–In distance is 3.82 Å.", "Formation energy: −0.753 eV per atom, from hcp Cd (space group P6_3/mmc), tetragonal In (space group I4/mmm) and orthorhombic S₈ (space group Fddd).", "Magnetism: no moments.", "r²SCAN had relaxed the crystal to 23.24 Å³ per atom.", "Band gap (HSEsol): 2.29 eV, indirect, from a point near k = (0.6, 0.6, 0) to Γ. The least direct gap is 2.43 eV, at Γ. On this structure r²SCAN's gap is 1.98 eV, and its least direct gap is 2.11 eV. Here k is in the reciprocal axes of the conventional cell."]}, "run_times": {"this_calculation": ["r²SCAN single point, 4 runs (14 atoms): from 3 s (16 k-points) to 15 s (3×3×3 k-mesh, spin-polarised) on 4 vCPUs, summing to 28 s.", "r²SCAN relaxation (14 atoms, 3×3×3 k-mesh, 4 steps): 10 s on 4 vCPUs (AMD EPYC).", "HSEsol relaxation (14 atoms, 16 k-points, 5 steps): 57 s on 16 vCPUs (AMD EPYC).", "r²SCAN single point with band energies, 2 runs (14 atoms, 3×3×3 k-mesh): 6 s (bands at 9 k-points) and 11 s (bands at 21 k-points) on 4 vCPUs (AMD EPYC).", "HSEsol single point with band energies (14 atoms, 3×3×3 k-mesh, bands at 1 k-point): 29 s on 16 vCPUs (Intel Xeon).", "Together these used 27 vCPU-minutes."]}}